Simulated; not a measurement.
{"formula": "Rb2KMoO4", "space_group": "C2", "property": "relaxed structure and formation energy", "method": {"name": "r²SCAN+U (U = 2.7 eV on Mo)", "program": "dft", "known_error": "On oxides and halides with a U in our tests, it missed measured formation enthalpies by 0.03 eV per atom and volumes by 1% on average. Its competing phases and elements may have used any of our builds. Put on one zero, their energies agreed within 0.13 meV per atom in nine of ten, but about one magnetic run in fifty ended in another state."}, "notes": ["A learned potential took the relaxation's first steps, and DFT finished it. No distortion of lower symmetry was looked for, except any that an order of spins or orbitals brings, so the crystal may be unstable against one.", "The hull is built from a list of measured and predicted phases of these elements, in the same method. Most of those were relaxed by a learned potential and then loosely by DFT, which in a few left the potential's cell as it was.", "The energies of the metals with a U, and of O₂, F₂ and Cl₂, each have a shift that is fitted to measured formation enthalpies.", "A label such as Rb1 counts that element's sites, in the structure's order.", "The formation energy is relative to bcc Rb, bcc K, Mo's fitted energy and O₂'s fitted energy.", "Our list of phases has no other structure of this formula, so none was compared.", "Its gap is called direct or indirect in the zone of the magnetic cell, which is twice as large as the crystal's primitive cell and folds its bands.", "The gap in r²SCAN+U may be too narrow, but a U on Mo or W can also open a gap in a crystal that is really a metal.", "r²SCAN+U can choose the wrong magnetic order, or give one to a crystal that really has none.", "A U can give moments to a compound with one d electron that really has none, as it does the metal SrVO₃, and VO₂, whose ions really pair."], "caution": "Some of these results are doubtful; see the notes after them.", "values": {"formation_energy_eV_per_atom": -1.938, "energy_above_hull_meV_per_atom": 18, "band_gap_eV": 1.67, "gap_is_direct": false, "least_direct_gap_eV": 1.75, "density_g_per_cm3": 3.79, "volume_Å3_per_atom": 20.29, "magnetic_order": "antiferromagnetic", "kind_of_order_is_decided_in_this_method": false, "net_moment_μB_per_formula_unit": 0.0, "dimensions_of_bonding": 3, "is_polar": true, "nearest_neighbours_Å": {"Mo–O": 1.84, "K–O": 2.61, "Rb–O": 2.76}, "neighbours": {"Rb1": "6 O (2 at 2.76, 2 at 2.81 and 2 at 3.13 Å)", "Rb2": "8 O (4 at 2.89 to 3.05 and 4 at 3.52 to 3.53 Å)", "K": "6 O (2 at 2.61, 2 at 2.68 and 2 at 3.24 Å)", "Mo": "4 O (2 at 1.84 and 2 at 1.85 Å) [MoO₄ tetrahedron, angles 102 to 132°]", "O1": "1 Mo at 1.85 Å, 2 K at 2.68 and 3.24 Å and 4 Rb (2 at 2.81 to 3.13 and 2 at 3.52 to 3.53 Å)", "O2": "1 Mo at 1.84 Å, 1 K at 2.61 Å and 3 Rb (1 at 2.76, 1 at 2.89 and 1 at 3.05 Å)"}, "shortest_distances_of_other_pairs_Å": {"Rb–Mo": 3.61, "K–Mo": 3.64, "Rb–Rb": 3.68, "Rb–K": 3.7}, "lowest_mixture_of_other_formulas": [{"formula": "Rb4MoO5", "space_group": "P-1", "share_of_atoms": 0.521, "formation_energy_eV_per_atom": -1.946, "structure_is_by_analogy": true}, {"formula": "K4MoO5", "space_group": "P-1", "share_of_atoms": 0.312, "formation_energy_eV_per_atom": -1.992, "structure_is_from": "the Materials Project"}, {"formula": "Rb2MoO4", "space_group": "C2/m", "share_of_atoms": 0.146, "formation_energy_eV_per_atom": -2.191, "structure_is_from": "the Materials Project"}, {"formula": "Mo", "share_of_atoms": 0.021}], "energy_above_that_mixture_meV_per_atom": 18}, "structure": {"cell": {"a": 8.453, "b": 7.445, "c": 6.655, "beta": 129.2}, "sites": [["Rb", "2a", 0, 0, 0], ["Rb", "2b", 0, 0.789, 0.5], ["K", "2a", 0, 0.5021, 0], ["Mo", "2b", 0, 0.3044, 0.5], ["O", "4c", 0.1727, 0.2038, 0.8269], ["O", "4c", 0.1755, 0.4363, 0.4844]], "relaxed_in": "r²SCAN+U (U = 2.7 eV on Mo)", "before_relaxation": {"source": "a calculated one from the Alexandria database", "space_group": "I-4", "cell": {"a": 6.462, "c": 8.704}, "sites": [["Rb", "2a", 0, 0, 0], ["Rb", "2c", 0, 0.5, 0.25], ["K", "2b", 0, 0, 0.5], ["Mo", "2d", 0, 0.5, 0.75], ["O", "8g", 0.1714, 0.3094, 0.6491]]}}, "notes_on_the_results": {"notes": ["The lowest orders that were compared lie within 1 meV per magnetic atom of each other, so in this method the crystal would order only below about 10 K, if at all, unless other pairs of spins couple more strongly.", "The crystal's relaxation began in space group I-4 with 8 atoms in the primitive cell, and didn't keep that symmetry.", "The lowest calculated mixture of competing phases rests on the fitted energy of Mo, with which that metal's compounds are usually off by 0.1 eV for each of its atoms, and seldom by over 0.3. Alloys and other metal-rich compounds of Mo are left out in r²SCAN+U, and one of them might lower the mixture.", "The magnetic order is undecided, since the lowest states are too close to rank with confidence.", "The gap depends on the order: in r²SCAN+U and on the same k-points, another state, with a net moment of 1.0 μB per formula unit, has a gap that is 0.09 eV narrower.", "Occupations of the d shells' natural orbitals, out of 1 for each spin, with U = 2.7 eV on Mo: Mo, majority 0.94, 0.40, 0.38, 0.37, 0.36 and minority 0.38, 0.35 × 3, 0.28.", "The electrons with a U may settle in several states, and this is the lowest that a search found in this cell."]}, "run_times": {"relaxation_and_ground_state": ["The learned potential PET-MAD, first guess at the structure, which DFT may not use (8 atoms): 17 s on 4 vCPUs (AMD EPYC).", "r²SCAN+U single point, 22 runs: from 8 s (8 atoms, 4×4×4 k-mesh, light settings) to 32 s (16 atoms, 32 k-points, spin-polarised, light settings) on 4 vCPUs (Intel Xeon), summing to 7.0 min.", "r²SCAN+U single point, 13 runs (spin-polarised): from 5 s (16 atoms, 32 k-points, light settings) to 40 s (8 atoms, 245 k-points) on 16 vCPUs, summing to 4.2 min.", "r²SCAN+U search for the lowest filling of the orbitals, 3 runs (spin-polarised, light settings): from 18 s (16 atoms, 8 k-points) to 72 s (8 atoms, 16 k-points) on 4 vCPUs (Intel Xeon), summing to 2.0 min.", "r²SCAN+U relaxation, 5 runs (spin-polarised): from 7 s (16 atoms, 36 k-points, 2 steps) to 31 s (16 atoms, 30 k-points, 12 steps) on 16 vCPUs, summing to 90 s.", "r²SCAN+U single point with band energies, 2 runs (16 atoms, 128 k-points, spin-polarised): 30 s (bands at 25 k-points) and 58 s (bands at 77 k-points) on 16 vCPUs (Intel Xeon).", "Together these used 2.5 vCPU-hours."]}}